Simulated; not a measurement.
{"formula": "ZrGeTe", "space_group": "P4/nmm", "property": "Seebeck coefficient against doping and temperature", "of": {"carriers": "electrons"}, "method": {"name": "Boltzmann equation at a constant relaxation time, on r²SCAN's bands with spin–orbit coupling", "program": "The DFT code and BoltzTraP2 26.3.1", "known_error": "In our tests on six undoped semimetals at 300 K, it had the wrong sign in four, and missed the measured coefficients by 9 to 177 μV/K. In later tests with the DFT code on ScAs and WSi₂, whose bands overlap by over 1 eV, it had the right signs, and missed their small coefficients by up to 7 μV/K. Our only test on a doped crystal whose bands overlap by over 0.1 eV in r²SCAN was Cu₃SbSe₄, which is really a semiconductor, and there it missed measured coefficients by up to 340 μV/K. Our checks add no k-points between the lines that a note describes, so a value can occasionally be off by several times what they show, above all where many bands cross near an edge, as in a supercell."}, "notes": ["Each mass is that of one parabolic band with as many electrons and the same conductivity or Seebeck coefficient. Those are of the electrons alone, and count the undoped crystal's own among them.", "The values without an axis are for grains of all orientations side by side.", "While one sign of carrier conducts, the coefficient depends on how the relaxation time changes with energy, and not on its length. The second set of values has scattering in proportion to the density of states, which in doped crystals missed measurements by more, nearly always falling short, and sometimes had the wrong sign. Among undoped semimetals it had the measured sign in CoSi, NbP, NbAs, TaAs and ScAs, but on r²SCAN's bands not in Fe₂VAl.", "Doping only moves the Fermi level in the static crystal's bands, which is crude at 10²¹ per cm³. Phonon drag and polarons are left out, and whether the crystal can be so doped or so heated isn't calculated."], "caution": "Some of these results are doubtful; see the notes after them.", "values": {"net_doping_per_cm3": [1e+18, 1e+19, 1e+20, 1e+21], "seebeck_coefficient_microvolt_per_K": {"300 K": [0, 0, 0, 2], "600 K": [-1, -1, -1, 2], "900 K": [1, 1, 1, 3]}, "seebeck_coefficient_with_scattering_by_density_of_states_microvolt_per_K": {"300 K": [8, 8, 8, 7], "600 K": [13, 13, 13, 14], "900 K": [18, 18, 18, 19]}, "seebeck_coefficient_by_axis_microvolt_per_K": {"a": {"300 K": [1, 1, 1, 2], "600 K": [0, 0, 1, 4], "900 K": [3, 3, 3, 4]}, "c": {"300 K": [-16, -16, -15, -11], "600 K": [-27, -27, -27, -21], "900 K": [-30, -30, -30, -29]}}, "conductivity_over_relaxation_time_1e18_per_ohm_m_s": {"300 K": [230, 230, 230, 230], "600 K": [230, 230, 230, 230], "900 K": [230, 230, 230, 230]}, "conductivity_over_relaxation_time_by_axis_1e18_per_ohm_m_s": {"a": {"300 K": [330, 330, 330, 320], "600 K": [330, 330, 330, 320], "900 K": [330, 330, 330, 320]}, "c": {"300 K": [27, 27, 28, 33], "600 K": [27, 27, 28, 33], "900 K": [28, 28, 28, 32]}}, "undoped_seebeck_coefficient_microvolt_per_K": {"300 K": 0, "600 K": -1, "900 K": 1}, "undoped_seebeck_coefficient_with_scattering_by_density_of_states_microvolt_per_K": {"300 K": 8, "600 K": 13, "900 K": 18}, "undoped_seebeck_coefficient_by_axis_microvolt_per_K": {"a": {"300 K": 1, "600 K": 0, "900 K": 3}, "c": {"300 K": -16, "600 K": -27, "900 K": -30}}, "undoped_conductivity_over_relaxation_time_1e18_per_ohm_m_s": {"300 K": 230, "600 K": 230, "900 K": 230}, "undoped_conductivity_over_relaxation_time_by_axis_1e18_per_ohm_m_s": {"a": {"300 K": 330, "600 K": 330, "900 K": 330}, "c": {"300 K": 27, "600 K": 27, "900 K": 28}}, "undoped_carriers_of_each_sign_per_cm3": {"300 K": 7.5e+20, "600 K": 7.9e+20, "900 K": 8.6e+20}, "fermi_level_above_the_conduction_band_bottom_eV": {"300 K": [0.25, 0.25, 0.26, 0.36], "600 K": [0.25, 0.25, 0.26, 0.36], "900 K": [0.24, 0.24, 0.25, 0.35]}, "conductivity_mass_in_electron_masses": {"300 K": [0.2, 0.2, 0.21, 0.29], "600 K": [0.22, 0.22, 0.23, 0.3], "900 K": [0.25, 0.25, 0.25, 0.32]}, "seebeck_mass_in_electron_masses": {"300 K": [0.62, 0.61, 0.61, 0.59], "600 K": [0.71, 0.71, 0.7, 0.65], "900 K": [0.77, 0.76, 0.76, 0.71]}, "highest_power_factor_over_relaxation_time_1e10_W_per_m_K2_s": {"300 K": null, "600 K": null}, "doping_at_that_power_factor_per_cm3": {"300 K": null, "600 K": null}, "seebeck_coefficient_at_that_power_factor_microvolt_per_K": {"300 K": null, "600 K": null}, "overlap_of_these_bands_eV": 0.61}, "structure": {"origin_choice": 2, "cell": {"a": 3.764, "c": 10.11}, "sites": [["Zr", "2c", 0.25, 0.25, 0.2137], ["Ge", "2a", 0.75, 0.25, 0], ["Te", "2c", 0.25, 0.25, 0.6562]], "relaxed_in": "r²SCAN", "starting_structure": "a measured one from the Crystallography Open Database"}, "ground_state": {"method": "r²SCAN", "program": "dft", "energy_above_hull_meV_per_atom": 0, "magnetic_order": "none"}, "notes_on_the_results": {"notes": ["The undoped crystal's own electrons and holes change the coefficient by 10 μV/K or more up to 10²¹ per cm³ at 300 K, up to 10²¹ at 600 K and up to 10²¹ at 900 K, and the second set's often at heavier doping and lower temperature too. Those values, of which some even have their sign reversed, hang on the overlap, and on giving electrons and holes the same relaxation time. r²SCAN can close a real gap. HSE06 gives these bands no gap.", "The bands have an overlap of 0.61 eV, against an overlap of 0.64 eV without spin–orbit coupling. A narrow gap or an overlap can change much with the method, and these results with it.", "Within 0.3 eV of their bottom, the conduction bands have minima at a point near k = (0.48, 0, 0.5) (4 valleys), at a point near k = (0.5, 0, 0.19) (4 valleys, 0.02 eV higher), at a point near k = (0.5, 0, 0.06) (4 valleys, 0.02 eV higher), at a point near k = (0.5, 0, 0.31) (4 valleys, 0.02 eV higher) and further off at other points. Here k is in the reciprocal axes of the conventional cell. Valleys with a barrier of under 15 meV between them count as one. Where two bands cross, the interpolation can make the crossing look like a valley.", "The sums count the calculated bands' states within 1.2 eV of the band edges, with BoltzTraP2's limit on the Fermi function's argument (fd._FD_XMAX) set to 60. For the second set, our script finds the mean squared velocity at each energy in bins of 0.005 meV, on up to eight randomly shifted k-meshes.", "BoltzTraP2 interpolated the bands from 2,004 k-points that symmetry leaves distinct, and misses further points near the edges by about 4 meV. The crystal's lattice planes lie up to 10.1 Å apart, so each k-point near a band edge was put on a line of 16 across the zone, at right angles to those planes. As a check, the sums were repeated with lines of half as many, and with a Fourier series that is smoother from one line to the next, and on a coarser mesh of the interpolated bands, each time with other random shifts. That changes the given tables of Seebeck coefficients and conductivities by 2% or less, with a coefficient's size taken as at least 86 μV/K and at most 500. Any that it changes by over 5%, or doesn't give, is null, as is an axis's coefficient wherever its conductivity is. So is any mass or power factor that rests on one, or itself changes by over 10%, or whose best doping isn't settled.", "If the real crystal has a gap, even HSE06 may leave it too narrow or closed, since the structure was relaxed without one, which can move the bonds that set it.", "The undoped values hang on the overlap, and the coefficient above all on the assumption that electrons and holes have the same relaxation time. At 600 K the two sets disagree even in its sign, so the bands alone don't settle it.", "The highest power factor is sought among the dopings of 10¹⁷ to 10²¹ per cm³ that give the coefficient the carriers' own sign, and leave the Fermi level within 0.5 eV of the overlap. At 900 K there is no such doping.", "The remaining notes are on the crystal's structure and ground state.", "The crystal's relaxation moved far from the starting structure.", "Its volume ends 11% larger and its cell's c ends 18% longer than in the measured structure from which it began, which is beyond the usual error."]}, "run_times": {"this_property": ["r²SCAN+SOC single point with band energies, 4 runs (6 atoms, 384 k-points): from 13 s (bands at 40 k-points) to 48 s (bands at 148 k-points) on 16 vCPUs, summing to 2.0 min.", "r²SCAN+SOC single point with band energies, 6 runs (6 atoms, 384 k-points): from 98 s to 3.7 min (both of those: bands at 224 k-points) on 4 vCPUs (Intel Xeon), summing to 16 min.", "BoltzTraP2, band interpolation and Boltzmann transport, 4 runs (6 atoms, 7 bands): from 32 s to 85 s (both of those: 2,004 irreducible k-points) on 4 vCPUs (Intel Xeon), summing to 3.7 min.", "BoltzTraP2, band interpolation and search for valleys (6 atoms, 7 bands, 667 irreducible k-points): 19 s on 4 vCPUs (Intel Xeon).", "Together these used 1.9 vCPU-hours."]}}